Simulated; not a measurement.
{"formula": "BaCu2GeS4", "space_group": "P3_121", "property": "surface energy and band edges", "of": {"face": "(0 0 0 1)", "terminations": ["half a plane of Ba, with S at 0.82 Å beneath it as cut", "half a plane of Ba, with S at 0.82 Å beneath it as cut"]}, "method": {"name": "r²SCAN on a slab", "program": "dft"}, "notes": ["The cut leaves half of one plane on each side, and a face that ends in a whole plane can have very different values.", "The cut breaks 11.9 Ba–S (3.16 to 3.25 Å) and 6.0 Cu–S (2.39 Å) bonds per nm², for the two new faces together.", "The slab's two sides end in the same planes, but their atoms may lie differently, so its energy and stress are their means, and any pair of numbers has one for each.", "The slab is bare and stoichiometric. A learned potential (PET-OMat) chose its cut and starting positions, from which r²SCAN relaxed it, with its middle held.", "The remaining notes are on the crystal's structure and ground state.", "A measured crystal that otherwise matches it is reported with a distortion to a lower symmetry, which the calculated one lacks.", "r²SCAN puts Cu's and Ag's filled d levels too high, so such a compound's gap is typically 0.6 to 1.1 eV too narrow, and can close."], "caution": "Some of these results are doubtful; see the notes after them.", "structure": {"cell": {"a": 6.229, "c": 15.446}, "sites": [["Ba", "3a", 0.4318, 0, "1/3"], ["Cu", "6c", 0.0684, 0.4218, 0.4221], ["Ge", "3b", 0.2886, 0, "5/6"], ["S", "6c", 0.0461, 0.5306, 0.0528], ["S", "6c", 0.0944, 0.7632, 0.498]], "relaxed_in": "r²SCAN", "starting_structure": "a measured one from the Crystallography Open Database", "slab": {"atoms": 96, "thickness_A": 30.9, "surface_cell": {"a": 6.23, "b": 10.79, "gamma": 90.0}}}, "values": {"mean_surface_energy_J_per_m2": null, "ionisation_energy_eV": null, "electron_affinity_eV": null}, "ground_state": {"method": "r²SCAN", "program": "dft", "energy_above_hull_meV_per_atom": 0, "magnetic_order": "none"}, "notes_on_the_results": {"notes": ["More than 3.5 Å below the face, neighbouring atoms move 2.0 Å against each other as the slab relaxes, so it may no longer be a piece of this crystal. So its figures are unreliable, and none is given as a value.", "The remaining notes are on the crystal's structure and ground state.", "The crystal's relaxation began in space group P3_1 with 24 atoms in the primitive cell, and ended within 0.03 Å of the higher symmetry of space group P3_121."], "on_the_method": {"known_error": "None applies, since it gives no value."}}, "run_times": {"this_property": ["The learned potential PET-OMat, first guess at the structure, which DFT may not use (24 atoms): 10 s on 4 vCPUs (AMD EPYC).", "The learned potential PET-OMat, screening and relaxations of candidate slabs, 4 runs: from 86 s (at most 128 atoms, 1 face) to 7.3 min (at most 128 atoms, 13 faces) on 16 vCPUs (AMD EPYC), summing to 16 min.", "r²SCAN relaxation in a fixed cell, 10 runs (cell with vacuum): from 38 s (48 atoms, 6 k-points, 5 steps) to 6.0 min (144 atoms, 4 k-points, 7 steps) on 16 vCPUs (AMD EPYC), summing to 20 min.", "r²SCAN single point, 22 runs: from 20 s (72 atoms, 2 k-points, cell with vacuum) to 9.3 min (144 atoms, 18 k-points, cell with vacuum) on 16 vCPUs, summing to 42 min.", "r²SCAN single point, 4 runs: from 28 s (24 atoms, 40 k-points) to 42 s (48 atoms, 2 k-points, cell with vacuum) on 4 vCPUs (AMD EPYC), summing to 2.3 min.", "r²SCAN single point with band energies, 5 runs (cell with vacuum): from 2.5 min (72 atoms, 8 k-points, bands at 14 k-points) to 8.0 min (144 atoms, 5 k-points, bands at 11 k-points) on 16 vCPUs (AMD EPYC), summing to 22 min.", "r²SCAN single point with band energies (24 atoms, 36 k-points, bands at 1 k-point): 14 s on 4 vCPUs (AMD EPYC).", "HSE06 single point with band energies (24 atoms, 36 k-points, bands at 1 k-point): 1.9 min on 16 vCPUs (AMD EPYC).", "HSE06 single point, 4 runs (cell with vacuum): from 63 s (48 atoms, 2 k-points) to 9.1 min (96 atoms, 3 k-points) on 16 vCPUs (AMD EPYC), summing to 14 min.", "Together these used 31 vCPU-hours.", "These runs were for 5 cuts of its faces together."]}}